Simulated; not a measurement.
{"formula": "CdS", "space_group": "P6_3mc", "property": "surface energy and band edges", "of": {"face": "(1 0 -1 1)", "terminations": ["S, with Cd at 0.79 Å and Cd at 1.08 Å beneath it as cut", "Cd, with S at 0.79 Å and S at 1.08 Å beneath it as cut"]}, "method": {"name": "r²SCAN+rVV10 on a slab, with HSE06 for the band edges that are marked so", "program": "dft", "known_error": "We haven't tested such a face's values against measurement."}, "notes": ["The surface stress is rough: in our test on one face of a metal, it went from 0.8 to 1.9 N/m with the mesh and the thickness.", "The cut breaks 8.7 Cd–S (2.53 to 2.54 Å) bonds per nm², for the two new faces together.", "The slab's two sides differ, so its energy and stress are their means, and any pair of numbers is in the order of the terminations.", "The slab is bare and stoichiometric. A learned potential (PET-OMat) chose its cut and starting positions, from which r²SCAN+rVV10 relaxed it, with its middle held. A reconstruction may have been missed.", "The remaining notes are on the crystal's structure and ground state.", "A crystal with this formula and space group has been made, but this one began from another, predicted structure, and needn't have the same arrangement of atoms.", "The gap in r²SCAN+rVV10 is typically 20 to 30% too narrow, by our tests."], "caution": "Some of these results are doubtful; see the notes after them.", "values": {"mean_surface_energy_J_per_m2": 0.8, "ionisation_energy_eV": null, "electron_affinity_eV": null, "mean_tensile_surface_stress_averaged_over_directions_N_per_m": 0.1, "outer_atoms_move_out_from_slab_middle_A": [{"S": 0.12}, {"Cd": -0.98}]}, "structure": {"cell": {"a": 4.141, "c": 13.489}, "sites": [["Cd", "2a", 0, 0, 0], ["Cd", "2b", "1/3", "2/3", 0.2502], ["S", "2a", 0, 0, 0.188], ["S", "2b", "1/3", "2/3", 0.4382]], "relaxed_in": "r²SCAN+rVV10", "starting_structure": "a calculated one from the Alexandria database", "slab": {"atoms": 40, "thickness_A": 17.3, "surface_cell": {"a": 4.14, "b": 14.11, "gamma": 81.6}}}, "ground_state": {"method": "r²SCAN+rVV10", "program": "dft", "energy_above_hull_meV_per_atom": 0, "magnetic_order": "none"}, "notes_on_the_results": {"notes": ["Once relaxed, the slab seems to have an electric field inside, which tilts its levels from one face to the other. So its levels are unreliable, and aren't given as values.", "Relaxing forms new Cd–S bonds of 2.47 Å in place of severed ones.", "It moves Cd atoms by up to 1.8 Å, so the values are of a face that has rearranged, and may no longer end as it was cut.", "The slab has next to no gap, because its faces have states of their own or charge passes between them. Moments or a larger reconstruction could open a gap and lower the energy.", "Another cut of this face, which the learned potential puts about as low or lower, wasn't calculated to the end or failed a check."]}, "run_times": {"this_property": ["The learned potential PET-OMat, first guess at the structure, which DFT may not use (8 atoms): 11 s on 4 vCPUs (AMD EPYC).", "The learned potential PET-OMat, screening and relaxations of candidate slabs, 3 runs (at most 128 atoms): from 44 s (1 face) to 6.5 min (14 faces) on 16 vCPUs, summing to 8.3 min.", "r²SCAN+rVV10 relaxation in a fixed cell, 9 runs (cell with vacuum): from 30 s (24 atoms, 8 k-points, 5 steps) to 1.9 min (40 atoms, 27 k-points, 3 steps) on 16 vCPUs (AMD EPYC), summing to 8.4 min.", "r²SCAN+rVV10 single point, 13 runs: from 18 s (24 atoms, 10 k-points, cell with vacuum) to 4.6 min (80 atoms, 28 k-points, cell with vacuum) on 16 vCPUs (AMD EPYC), summing to 17 min.", "r²SCAN+rVV10 single point, 9 runs: from 10 s (8 atoms, 72 k-points) to 58 s (24 atoms, 10 k-points, cell with vacuum) on 4 vCPUs (AMD EPYC), summing to 4.1 min.", "r²SCAN+rVV10 single point with band energies, 4 runs (cell with vacuum): from 78 s (40 atoms, 10 k-points, bands at 21 k-points) to 3.1 min (40 atoms, 56 k-points, bands at 24 k-points) on 16 vCPUs (AMD EPYC), summing to 8.3 min.", "r²SCAN+rVV10 single point with band energies, 2 runs (8 atoms, bands at 1 k-point): 8 s (72 k-points) and 8 s (50 k-points) on 4 vCPUs (AMD EPYC).", "HSE06 single point (8 atoms, 72 k-points): 14 s on 16 vCPUs (AMD EPYC).", "HSE06 single point, 4 runs (cell with vacuum): from 3.1 min (24 atoms, 3 k-points) to 14 min (24 atoms, 10 k-points) on 16 vCPUs (AMD EPYC), summing to 27 min.", "Together these used 19 vCPU-hours.", "These runs were for 5 cuts of its faces together."]}}